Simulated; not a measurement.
{"material": "amorphous Si₀.₆Al₀.₄O₁.₈ on GaN", "family": "amorphous insulators on GaN and silicon carbide", "design": {"channel": "GaN", "host": "Si", "guest": "Al", "share": 0.4, "nitrogen": 0}, "what": "one cell of amorphous Si₀.₆Al₀.₄O₁.₈", "formula": "Al16O72Si24", "method": "Quenched from the melt with the learned potential PET-MAD, which also gave the vibrations, and relaxed with its cell in r²SCAN (our DFT code). The gap with vibrations is from one snapshot, so its difference from the gap at rest is noisy. A gap is at Γ. It passes over one filled level for every 20 anions, and up to as many empty ones that are spread over fewer than ten atoms. The optical permittivity is from r²SCAN in VASP.", "check_against_measurements": {"summary": "Barriers for holes were compared with 18 photoemission values from three groups, mostly of simple oxides on GaN. A change of insulator within one group's values was 0.63 eV off, against 1.03 eV for predicting no change, but among the metal oxides alone it was hardly better than predicting no change. Barriers for electrons failed the same check (1.6 eV off, no better than no change), and oxynitrides, the interface's own dipole and the other properties are unchecked.", "properties": {"barrier for holes": {"bar": "missed, with an error in a change of 0.63 eV, where 0.5 was allowed and predicting no change gives 1.03", "least_change_taken_as_resolved": "0.65 eV"}}, "failed": {"barrier for electrons": "an error in a change of 1.63 eV, against a bar of 0.50 and 1.60 for predicting no change"}}, "caveats": ["The hybrid's gaps of these glasses can miss those of real films by about 2 eV either way. Silica's is 9.9 eV against a measured 8.9 (Afanas'ev and Stesmans, 2000), and MgO's barriers on GaN are 2.3 eV for holes and 0.1 for electrons, against a measured 1.2 and 2.8 (Supardan and colleagues, 2019)."], "caution": "Some of these results are doubtful; see the notes after them.", "quench_ps": 13.8, "partly_crystallised": false, "density_g_cm3": 2.287, "optical_permittivity_zz": 2.185, "gap_ev": {"r2scan": 5.149, "hse06": 6.244, "dielectric_dependent_pbe0": 9.144, "dielectric_dependent_pbe0_with_vibrations": 8.674}, "cations": {"Al": {"anions_around": 4.438, "median_bond_angstrom": 1.805}, "Si": {"anions_around": 4.0, "median_bond_angstrom": 1.618}}, "largest_force_left_ev_angstrom": 0.043, "structure_from_learned_potential": {"lattice_angstrom": [[11.967, 0.0, 0.0], [0.0, 11.967, 0.0], [0.0, 0.0, 11.967]], "sites_fractional": [["O", 0.3236, 0.1329, 0.4032], ["O", 0.0156, 0.8588, 0.8757], ["O", 0.9548, 0.3262, 0.4043], ["O", 0.8207, 0.4343, 0.2683], ["Si", 0.5927, 0.1722, 0.2766], ["Si", 0.663, 0.2294, 0.0607], ["Al", 0.5624, 0.2172, 0.6721], ["Si", 0.5281, 0.0711, 0.8966], ["O", 0.3479, 0.5852, 0.0065], ["O", 0.5633, 0.7596, 0.4384], ["O", 0.2116, 0.8771, 0.7684], ["Si", 0.8227, 0.3365, 0.9095], ["O", 0.4799, 0.1917, 0.5395], ["O", 0.7223, 0.7965, 0.7459], ["O", 0.0928, 0.1995, 0.5166], ["Si", 0.6185, 0.7057, 0.7437], ["Al", 0.3184, 0.984, 0.4717], ["O", 0.899, 0.6717, 0.9286], ["O", 0.0409, 0.9683, 0.6383], ["Al", 0.0194, 0.3225, 0.0402], ["O", 0.3683, 0.478, 0.2103], ["Al", 0.0281, 0.2907, 0.7707], ["O", 0.5255, 0.4741, 0.8642], ["Si", 0.625, 0.4555, 0.7779], ["O", 0.1902, 0.9733, 0.9638], ["O", 0.2177, 0.7616, 0.3191], ["Si", 0.2848, 0.5108, 0.1079], ["O", 0.6158, 0.6326, 0.258], ["O", 0.193, 0.7501, 0.9435], ["O", 0.9709, 0.3326, 0.641], ["O", 0.4643, 0.5603, 0.3921], ["O", 0.0119, 0.74, 0.2805], ["O", 0.4289, 0.7457, 0.2729], ["Al", 0.1209, 0.7899, 0.4214], ["O", 0.5943, 0.3543, 0.6944], ["O", 0.7374, 0.4202, 0.8486], ["O", 0.0333, 0.5155, 0.3328], ["O", 0.904, 0.2649, 0.8353], ["O", 0.1378, 0.2012, 0.7327], ["Si", 0.1491, 0.8665, 0.8857], ["Si", 0.6815, 0.6916, 0.1518], ["Si", 0.9492, 0.403, 0.292], ["O", 0.0125, 0.3685, 0.1804], ["Si", 0.9757, 0.9727, 0.5252], ["O", 0.3462, 0.6437, 0.8118], ["O", 0.6077, 0.0759, 0.3681], ["O", 0.3032, 0.4037, 0.8373], ["O", 0.5152, 0.1212, 0.7732], ["Si", 0.9171, 0.7467, 0.1842], ["O", 0.6356, 0.355, 0.1045], ["Si", 0.2312, 0.335, 0.925], ["Al", 0.7534, 0.028, 0.6172], ["Si", 0.3191, 0.7043, 0.9275], ["O", 0.2506, 0.0577, 0.5985], ["O", 0.9457, 0.6142, 0.1386], ["O", 0.0573, 0.1847, 0.0516], ["O", 0.5706, 0.7102, 0.867], ["Si", 0.3193, 0.8232, 0.2616], ["Al", 0.3487, 0.0874, 0.2556], ["O", 0.2478, 0.5255, 0.3859], ["Si", 0.3673, 0.477, 0.3466], ["Si", 0.7322, 0.906, 0.8269], ["O", 0.7873, 0.7574, 0.2132], ["Al", 0.8625, 0.5658, 0.0215], ["O", 0.6484, 0.5764, 0.7128], ["O", 0.1848, 0.586, 0.1499], ["O", 0.6044, 0.7809, 0.0884], ["Si", 0.3706, 0.2433, 0.4752], ["O", 0.2732, 0.0695, 0.1323], ["O", 0.6775, 0.1511, 0.1706], ["O", 0.4666, 0.1629, 0.2292], ["Si", 0.919, 0.8021, 0.9516], ["Al", 0.1805, 0.119, 0.0248], ["O", 0.5353, 0.7661, 0.6504], ["O", 0.0944, 0.3525, 0.9002], ["Al", 0.3907, 0.514, 0.8608], ["O", 0.7802, 0.2427, 0.996], ["O", 0.1098, 0.4287, 0.5177], ["O", 0.9005, 0.4217, 0.9916], ["Si", 0.1905, 0.1819, 0.6129], ["Al", 0.5692, 0.0664, 0.5036], ["Si", 0.5522, 0.8443, 0.5425], ["Al", 0.6895, 0.3864, 0.2347], ["Al", 0.5447, 0.8141, 0.9616], ["Al", 0.3235, 0.9484, 0.0352], ["O", 0.2406, 0.3977, 0.0492], ["O", 0.7303, 0.5913, 0.0768], ["O", 0.1004, 0.6583, 0.4865], ["O", 0.2609, 0.207, 0.9414], ["Al", 0.069, 0.6138, 0.223], ["O", 0.6631, 0.1385, 0.5983], ["O", 0.3397, 0.9483, 0.3238], ["Si", 0.1258, 0.5362, 0.4417], ["O", 0.6548, 0.9339, 0.5515], ["O", 0.2996, 0.8497, 0.1355], ["O", 0.3965, 0.8124, 0.9577], ["O", 0.584, 0.1681, 0.971], ["Al", 0.1813, 0.931, 0.6424], ["O", 0.3859, 0.3517, 0.3971], ["O", 0.6236, 0.2966, 0.325], ["O", 0.7788, 0.007, 0.7557], ["O", 0.8058, 0.8741, 0.9336], ["Si", 0.0253, 0.3207, 0.5209], ["O", 0.953, 0.8265, 0.0823], ["O", 0.862, 0.0346, 0.5223], ["Si", 0.5182, 0.6751, 0.3423], ["O", 0.2221, 0.8725, 0.5124], ["O", 0.0168, 0.8977, 0.4272], ["O", 0.428, 0.02, 0.9658], ["O", 0.4586, 0.9501, 0.5216], ["O", 0.6071, 0.9433, 0.8878], ["O", 0.2866, 0.271, 0.5768]]}, "structure_after_r2scan": {"lattice_angstrom": [[12.047, 0.044, -0.182], [0.044, 11.229, -0.146], [-0.182, -0.146, 12.124]], "sites_fractional": [["O", 0.3178, 0.1211, 0.4064], ["O", 0.0152, 0.8675, 0.8813], ["O", 0.9515, 0.33, 0.4043], ["O", 0.8218, 0.4558, 0.2715], ["Si", 0.5893, 0.1964, 0.2778], ["Si", 0.6626, 0.243, 0.0635], ["Al", 0.5502, 0.2122, 0.6825], ["Si", 0.5306, 0.0777, 0.9029], ["O", 0.3393, 0.5639, 0.0116], ["O", 0.5786, 0.756, 0.4114], ["O", 0.2033, 0.8555, 0.7614], ["Si", 0.8305, 0.3222, 0.9147], ["O", 0.4721, 0.1905, 0.548], ["O", 0.7261, 0.8021, 0.7466], ["O", 0.0802, 0.1773, 0.52], ["Si", 0.6194, 0.7142, 0.7382], ["Al", 0.3248, 0.9705, 0.4707], ["O", 0.9127, 0.6713, 0.9356], ["O", 0.0522, 0.976, 0.6271], ["Al", 0.0385, 0.3267, 0.051], ["O", 0.3475, 0.465, 0.2156], ["Al", 0.0235, 0.283, 0.7703], ["O", 0.5418, 0.4801, 0.8894], ["Si", 0.6303, 0.4556, 0.7956], ["O", 0.1994, 0.9571, 0.9604], ["O", 0.1918, 0.749, 0.3033], ["Si", 0.2682, 0.4991, 0.1101], ["O", 0.6154, 0.6097, 0.2372], ["O", 0.1811, 0.7239, 0.9319], ["O", 0.9696, 0.3305, 0.6408], ["O", 0.4738, 0.5441, 0.3864], ["O", 0.9926, 0.7659, 0.2964], ["O", 0.414, 0.7178, 0.2693], ["Al", 0.1042, 0.8112, 0.412], ["O", 0.5805, 0.3562, 0.711], ["O", 0.7471, 0.4138, 0.8541], ["O", 0.0411, 0.5266, 0.3337], ["O", 0.9047, 0.2471, 0.8336], ["O", 0.1379, 0.1952, 0.7317], ["Si", 0.1468, 0.8518, 0.8782], ["Si", 0.6785, 0.6957, 0.1376], ["Si", 0.948, 0.4137, 0.2935], ["O", 0.0112, 0.3639, 0.1891], ["Si", 0.0028, 0.0354, 0.5173], ["O", 0.3453, 0.6175, 0.8155], ["O", 0.6201, 0.1071, 0.3753], ["O", 0.3176, 0.3745, 0.8493], ["O", 0.4956, 0.1215, 0.7822], ["Si", 0.9069, 0.7627, 0.191], ["O", 0.6481, 0.38, 0.1001], ["Si", 0.2277, 0.3149, 0.9214], ["Al", 0.7686, 0.0372, 0.6127], ["Si", 0.3089, 0.6821, 0.9266], ["O", 0.263, 0.0463, 0.604], ["O", 0.9481, 0.6251, 0.1502], ["O", 0.0604, 0.1761, 0.052], ["O", 0.5517, 0.7407, 0.8453], ["Si", 0.3058, 0.8028, 0.2555], ["Al", 0.3493, 0.0793, 0.2598], ["O", 0.2523, 0.537, 0.4018], ["Si", 0.3605, 0.4737, 0.3497], ["Si", 0.7425, 0.9201, 0.8259], ["O", 0.7752, 0.7699, 0.2096], ["Al", 0.8749, 0.5655, 0.0278], ["O", 0.6539, 0.5757, 0.7267], ["O", 0.1697, 0.5834, 0.1428], ["O", 0.5918, 0.7829, 0.0789], ["Si", 0.3619, 0.2377, 0.4816], ["O", 0.2813, 0.0588, 0.1319], ["O", 0.6663, 0.1616, 0.1719], ["O", 0.4613, 0.1662, 0.2417], ["Si", 0.9234, 0.8114, 0.9593], ["Al", 0.1795, 0.102, 0.0285], ["O", 0.5523, 0.7559, 0.6244], ["O", 0.0964, 0.3469, 0.8912], ["Al", 0.4031, 0.4914, 0.8732], ["O", 0.7759, 0.229, 0.9955], ["O", 0.1084, 0.4305, 0.5191], ["O", 0.9125, 0.4127, 0.9964], ["Si", 0.1917, 0.1699, 0.6176], ["Al", 0.5769, 0.0736, 0.5012], ["Si", 0.5716, 0.8393, 0.5223], ["Al", 0.6814, 0.4357, 0.2316], ["Al", 0.53, 0.8356, 0.9552], ["Al", 0.3282, 0.9306, 0.0364], ["O", 0.2154, 0.3782, 0.0515], ["O", 0.739, 0.5963, 0.0652], ["O", 0.0922, 0.6765, 0.4886], ["O", 0.2594, 0.1803, 0.9397], ["Al", 0.0789, 0.643, 0.2344], ["O", 0.6574, 0.1384, 0.6126], ["O", 0.336, 0.9302, 0.3216], ["Si", 0.1264, 0.5466, 0.4469], ["O", 0.6733, 0.9336, 0.5345], ["O", 0.2869, 0.8285, 0.1313], ["O", 0.3837, 0.7962, 0.9606], ["O", 0.5673, 0.1913, 0.9771], ["Al", 0.1831, 0.9129, 0.635], ["O", 0.3743, 0.3434, 0.3995], ["O", 0.6111, 0.3358, 0.3114], ["O", 0.7953, 0.0159, 0.7505], ["O", 0.8104, 0.8845, 0.9353], ["Si", 0.0182, 0.3234, 0.5214], ["O", 0.9487, 0.843, 0.0914], ["O", 0.8764, 0.0714, 0.5281], ["Si", 0.5213, 0.6593, 0.3279], ["O", 0.2282, 0.8583, 0.5041], ["O", 0.0443, 0.9577, 0.4146], ["O", 0.4548, 0.9895, 0.9775], ["O", 0.4722, 0.9461, 0.5073], ["O", 0.6236, 0.9648, 0.8848], ["O", 0.2726, 0.2714, 0.5742]]}, "notes_on_the_results": {"known_limit": "Against 12 measured cases on GaN and SiC, ten of this method's conduction edges were within about 0.8 eV, as often high as low. MgO's was about 3 eV too low, and that of an oxide of Al and Ti 1.5 eV too high. So a change in the barrier for electrons between insulators was no better than predicting none. "}, "run_times": ["r²SCAN and HSE06 on the channel's crystal in our DFT code (4 atoms): 11 s on 16 vCPUs (Intel Xeon).", "melt, quench and vibrations of the glass with PET-MAD, 6 runs (112 atoms): 2,626 to 3,510 s each on 4 vCPUs (AMD EPYC).", "r²SCAN relaxation of the glass in our DFT code, 6 runs (112 atoms): 91 to 248 s each on 16 vCPUs (AMD EPYC, Intel Xeon).", "levels of the glass in our DFT code, once with HSE06 and twice with dielectric-dependent PBE0, 6 runs (112 atoms): 170 to 353 s each on 16 vCPUs (AMD EPYC, Intel Xeon).", "melt and quench of the insulator on the channel with PET-MAD, 10 runs (303 atoms): 1,277 to 1,824 s each on 16 vCPUs (AMD EPYC).", "r²SCAN relaxation of the stack in our DFT code, 10 runs (393 atoms): 343 to 1,706 s each on 16 vCPUs (AMD EPYC, Intel Xeon)."]}